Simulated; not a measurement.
{"formula": "YRhSb2", "space_group": "P4/nmm", "property": "Mössbauer parameters", "of": {"nucleus": "121Sb"}, "method": {"name": "r²SCAN", "program": "dft", "known_error": "In our tests its isomer shifts missed 16 measured ones by 0.5 mm/s on average, and its quadrupole couplings missed 83 measured ones of various elements, three of them Sb's, by 10% in the median."}, "notes": ["The parameters are for atoms at rest. Velocities are for the γ ray of 37.13 keV. The coupling is eQVzz, for the ground level's tabulated quadrupole moment Q of −543 mb (Stone, IAEA, INDC(NDS)-0833, 2021). A site's number counts its element's sites in the structure's order.", "The hyperfine field rests on the calculated magnetic order, leaves out its orbital and dipolar parts, and isn't given as a value. At Sb in Pd₂MnSb it was 15% too large (Phys. Rev. C 13, OSTI 7362589).", "The isomer shift is against InSb, from the density at the nucleus by a straight line that is fitted to the measured shifts of 16 sites. In our tests that line put InSb itself at +0.47 mm/s, and not at zero. How well it ranks similar crystals hasn't been tested.", "Spin–orbit coupling is left out, which can move the gradients at and beside Sb. In our tests it moved some heavy elements' by next to nothing, and Bi's in Bi₂Se₃ by over half.", "The gradients are those of the magnetic state, whose order, uneven filling of the orbitals or slight distortion can give a site a gradient or an asymmetry that the structure's symmetry forbids.", "The remaining notes are on the crystal's structure and ground state.", "The magnetic orders were compared without spin–orbit coupling, which is strong on Rh, and can change which is lowest."], "caution": "Some of these results are doubtful; see the notes after them.", "values": {"sites": {"Sb1": {"isomer_shift_mm_per_s": -1.21, "quadrupole_coupling_mm_per_s": 13.82, "Vzz_1e21_V_per_m2": -31.5, "asymmetry": 0, "Vzz_axis": "along c", "contact_hyperfine_field_T": null}, "Sb2": {"isomer_shift_mm_per_s": 1.25, "quadrupole_coupling_mm_per_s": -1.02, "Vzz_1e21_V_per_m2": 2.33, "asymmetry": 0, "Vzz_axis": "along c", "contact_hyperfine_field_T": null}}, "mean_isomer_shift_mm_per_s": 0.02}, "structure": {"origin_choice": 2, "cell": {"a": 4.372, "c": 9.634}, "sites": [["Y", "2c", 0.25, 0.25, 0.2482], ["Rh", "2a", 0.75, 0.25, 0], ["Sb", "2b", 0.75, 0.25, 0.5], ["Sb", "2c", 0.25, 0.25, 0.8466]], "relaxed_in": "r²SCAN", "starting_structure": "a calculated one from the Alexandria database"}, "ground_state": {"method": "r²SCAN", "program": "dft", "energy_above_hull_meV_per_atom": 100, "magnetic_order": "ferromagnetic", "kind_of_order_is_decided_in_this_method": false}, "notes_on_the_results": {"notes": ["At Sb1 the calculation gives a contact hyperfine field of +2.7 T, counted as positive along the crystal's net spin moment.", "At Sb2, a coarser mesh of k-points changes the quadrupole coupling by 0.07 mm/s.", "At Sb2 the calculation gives a contact hyperfine field of +1.0 T, counted as positive along the crystal's net spin moment.", "By Löwdin's projections, Sb1's valence shell holds 1.68 s and 3.44 p electrons, of which the p orbital along the axis of Vzz holds 1.38 electrons, and the two across it 1.03 each on average; Sb2's valence shell holds 1.54 s and 3.50 p electrons, of which the p orbital along the axis of Vzz holds 1.15 electrons, and the two across it 1.17 each on average. These counts move charge from anions to cations, so they compare only between sites with like neighbours, and to about 0.03 electron. In our tests such counts followed large changes of a gradient, but not always those of about 10%. In a few test crystals an s electron was worth about −19 mm/s of shift, and a p electron +1.", "The remaining notes are on the crystal's structure and ground state.", "The magnetic order is undecided, since the lowest states are too close to rank with confidence. DFT often gives a metal weak moments that the real one lacks, so this one's may not be real."]}, "run_times": {"this_property": ["r²SCAN single point with electric field gradients, 2 runs (8 atoms, spin-polarised): 35 s (1,024 k-points) and 49 s (2,028 k-points) on 16 vCPUs (AMD EPYC).", "r²SCAN single point (8 atoms, 486 k-points, spin-polarised): 63 s on 4 vCPUs (AMD EPYC).", "Together these used 27 vCPU-minutes."]}}